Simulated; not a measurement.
{"formula": "RbNa2Sn2Cl7", "space_group": "Imm2", "property": "Bader charges", "method": {"name": "r²SCAN+rVV10, with Bader's analysis of the density", "program": "our DFT code", "known_error": "In our tests on over 100 crystals, our DFT code's and VASP's mean charges of an element differed by 0.01 e in the median, and by about 0.3 e at most, in perchlorates, where our DFT code's match a calculation with all the electrons."}, "notes": ["Sites are numbered by element in the order of the structure's list, and are given only where an element's atoms differ by 0.05 e or more.", "A Bader charge is not an oxidation state: in a salt it's usually smaller, and in an alloy it also counts how the atoms share the space.", "Our own script averages the atoms' charges, and gives any maximum of the density on a bond between two like atoms of a non-metal or metalloid to those atoms.", "The values leave out spin–orbit coupling.", "The remaining notes are on the crystal's structure and ground state.", "The gap of a halide in r²SCAN+rVV10 is typically 25 to 35% too narrow, by our tests.", "With spin–orbit coupling a gap in r²SCAN+rVV10 is usually too narrow, so it needn't be nearer the real one than the gap without."], "caution": "The crystal's structure or ground state is in some doubt; see the notes after the results.", "values": {"mean_charges_e": {"Rb": 0.91, "Na": 0.89, "Sn": 1.31, "Cl": -0.76}, "charges_of_unlike_sites_e": {"Cl1": -0.72, "Cl2": -0.74, "Cl3": -0.82, "Cl4": -0.73}, "mean_basin_volumes_Å3": {"Rb": 32.4, "Na": 9.4, "Sn": 22.1, "Cl": 34.3}}, "structure": {"cell": {"a": 5.533, "b": 21.523, "c": 5.666}, "sites": [["Rb", "2a", 0, 0, 0], ["Na", "4d", 0, 0.2521, 0.4572], ["Sn", "4d", 0, 0.3763, 1], ["Cl", "2b", 0, 0.5, 1.0499], ["Cl", "4d", 0, 0.117, 0.4696], ["Cl", "4d", 0, 0.2419, 0.9489], ["Cl", "4d", 0, 0.388, 0.5508]], "relaxed_in": "r²SCAN+rVV10", "starting_structure": "a calculated one from the Alexandria database"}, "ground_state": {"method": "r²SCAN+rVV10", "program": "our DFT code", "energy_above_hull_meV_per_atom": 59, "magnetic_order": "none"}, "notes_on_the_results": {"notes": ["The remaining notes are on the crystal's structure and ground state.", "The crystal's relaxation moved far from the starting structure."]}, "run_times": {"this_property": ["Our DFT code, r²SCAN+rVV10 single point with Bader charges (12 atoms, 147 k-points): 56 s on 4 vCPUs (Intel Xeon)."]}}